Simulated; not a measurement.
{"reaction": "[AsO(OH)₃] + 2 H⁺ + 2 e⁻ ⇌ [As(OH)₃] + H₂O", "what": "Reduction of As(V) with only water's ligands, at a net charge of 0, to As(III), with a proton for each electron", "about": "An equilibrium in water at 25 °C and infinite dilution, of the sort that decides what wet etches, cleans and polishes dissolve and keep in solution. A complex here has one central atom, and is given in its lowest form found, with whatever number of bound waters that has. Ions and ligands are crossed to fill series, so many of these species would really precipitate, polymerise or react further, or form too slowly to be seen, and none of that is considered.", "series": ["Reduction of M(V) with only water's ligands, at a net charge of 0, to M(III), with a proton for each electron", "Reduction of As(V) with only water's ligands, at a net charge of q, to As(III), with a proton for each electron"], "method": {"solvent": "There are two models of the water, both inside a continuum. The fuller one gives each solute 12 explicit outer waters, beyond any that are bound to its centre. The other has no outer waters. The continuum has no hydrogen bonds, and hydrates small or highly charged ions too weakly, so without outer waters a reaction that neutralises charge is often too favourable by many powers of ten.", "structures": "The learned potential OrbMol-v2, with a cheap continuum and corrections from DFT, searched the number of bound waters, the donors, the protons' places, the shape and the conformation. The lowest forms were then relaxed in B3LYP-D4 by PySCF, in C-PCM water with SMD's radii, with def2-SVP on H to F, def2-TZVP on heavier atoms (less the main groups' f functions), and diffuse functions on N, chalcogens and halogens. They were ranked by their free energy in ωB97M-V, the main method, less 8 kJ/mol for each bound water, which is our estimate of its gain from outer waters. The lowest was given outer waters, as were any close second and any likely form with one or two more bound waters, which may last only among outer ones. The lowest of those was then taken, by that method and the potential's vibrations, or by DFT's own where those were in doubt. It's used in every method. The model with no outer waters uses the form from which that cluster was begun, which needn't be its own lowest. Except under its clusters, a species is described below as it is with no outer waters.", "outer_waters": "The learned potential searched about 250 arrangements of the outer waters on that form, and B3LYP-D4 relaxed the whole of the likeliest cluster in which the solute keeps its protons and ligands. Its vibrations are from one-sided differences of DFT's forces, less the potential's estimate of their anharmonic error. A solute X has the chemical potential of X(H₂O)₁₂, less that of (H₂O)₁₂ at a twelfth of the liquid's concentration. One minimum so stands for the liquid's many arrangements. Bound waters may come off as it relaxes, which leaves more than 12 outer ones, and those further ones are subtracted at water's own chemical potential. The solute's conformation isn't searched again among the waters, so it may keep an inner hydrogen bond that they would really open. A free ligand, or an ion with only water's ligands, usually has the mean of two or three independent searches. Any CCSD(T) value with outer waters is ωB97M-V's, plus what CCSD(T) changes in the reaction without them, in which each proton is for this counted as H₃O⁺ less H₂O. There is none if a species has another form among the waters.", "free_energies": "All methods share the terms for nuclear motion: a rigid rotor with B3LYP-D4's unscaled harmonic vibrations, from differences of its forces, with Grimme's free-rotor entropy for modes under about 100 cm⁻¹. Small imaginary wavenumbers, which waters' nearly free turns often give, count as real. The terms include the spin's multiplicity and the symmetry number, which for a complex and its clusters is that of its donors on the nearest ideal polyhedron, halved if it's chiral and its ligand isn't. A linear complex has the whole molecule's, if that is larger. Other forms, conformers and orbital degeneracy aren't counted. Solutes are at 1 mol/L, and water is the pure liquid.", "energies": "Final energies are single points by PySCF, in the def2-TZVPD basis with density fitting, in SMD's continuum of water at 25 °C, with SMD18's radii for Br and I and at least 2 Å for each metal. Elements past Kr have def2's scalar-relativistic core potentials, and there is no other relativity, no spin–orbit coupling and no counterpoise correction. The second continuum is C-PCM, with 1.2 times the van der Waals radii (1.32 Å for H, and at least 2.4 Å for metals) and no surface tensions. The values in a vacuum are on the same structures. There most ions with two or more negative charges don't bind their last electrons, which only the basis holds in. CCSD(T) is a composite estimate of its basis limit in a vacuum, with ωB97M-V's solvation energy added: Hartree–Fock in quadruple zeta, MP2's correlation extrapolated from triple and quadruple zeta (both by PySCF), and Psi4's DLPNO-CCSD(T) less its local MP2 in triple zeta, with its normal cut-offs, but for a tight one on pairs and looser ones on triples. The bases are jun-cc-pV(n+d)Z for H, B to F and Al to Cl, cc-pwCVnZ for the d block, and aug-cc-pwCVnZ less its highest diffuse shell for the heavier p block, with core potentials from Cu on. The d block's outer cores and the heavier p block's d shells are correlated, and other cores are frozen. On 14 small reactions of ours, the local approximation was 0.014 eV (0.6% of their mean size) from canonical CCSD(T) on average, and at most 0.04 eV (3%), and bound every complex a little too weakly.", "water": "With outer waters, a water molecule's chemical potential is the step from (H₂O)₁₂ to (H₂O)₁₃, by the means of about 16 searches of each. Without them, it's that of one molecule in the continuum, at 55.34 mol/L.", "electrons": "The electron is at the standard hydrogen electrode, with H₂ gas at 1 bar calculated in the same method.", "properties": "Charges, spins and Wiberg's bond orders are of ωB97M-V's orbitals in SMD, in intrinsic atomic orbitals that are built on the free atoms' Hartree–Fock orbitals. The frontier levels are that calculation's too, where the lowest empty one is often a diffuse state, and the dipole is about the centre of mass.", "tests": "Of 464 species that were searched again with twice the starts, 13 came out over 14 kJ/mol lower with outer waters, which is 2.5 powers of ten in a constant, and 13 as much higher. The largest fall was 25 kJ/mol. Of 925 searches of outer waters on ions that had several, 1 ended over 25 kJ/mol above their middle one, or the lower of two. Such a stray is left out, but wouldn't be noticed in a complex with a ligand, which nearly always has only one. In 189 reactions with no outer waters, ωB97M-V/def2-QZVPPD was 2.9 kJ/mol from the main method on average (4.2% of their free energies' mean size). In 189 reactions with no outer waters, ωB97M-V by Psi4 was 0.9 kJ/mol from the main method on average (1.3% of their free energies' mean size).", "runs": "The runs below include those on rival forms, whose warnings needn't apply to the forms that are used."}, "doubts": ["Some of these results are doubtful; see the notes after them."], "results": [{"model": "with 12 outer waters", "equation": "[AsO(OH)₃] + 2 H⁺ + 2 e⁻ ⇌ [As(OH)₃] + H₂O", "known_error": "Against 76 potentials that were measured, or follow from measured constants, ωB97M-V's values with 12 outer waters were 0.20 V off on average (34% of their mean size), with a mean error of +0.12. The other methods' average misses were: PBE0-D3(BJ) 0.19, r²SCAN-D4 0.31, CCSD(T) 0.08 (on 12). Between like-charged cases that differ only in the ion or the ligand, the 104 changes were off by 35% of their measured mean size, and 96% of the 83 of 0.2 V or more had the right sign. Within one oxidation state, the 46 changes were off by 14% of their measured mean size, and 100% of the 35 of 0.2 V or more had the right sign. The check of ωB97M-V, whose marks were 0.3 V, 50% and 85%, was passed. For the 4 with this case's charges, the mean error was +0.08. For the 4 with this ion, the mean error was −0.14. For the 47 with only water's ligands, the mean error was +0.14, with a standard deviation of 0.27.", "scatter": "Independent searches of one solute's outer waters scatter by about 6 kJ/mol, which here is a standard deviation of about 0.03 in the value.", "standard potential against the hydrogen electrode, in V": {"ωB97M-V": 0.44, "PBE0-D3(BJ)": 0.42, "r²SCAN-D4": 0.35, "CCSD(T)": 0.46}, "agreement": "The 4 methods agree in sign, and span 0.11, or 25% of ωB97M-V's value. They share the structures and the model of the water, whose errors aren't in that spread."}, {"model": "with no outer waters", "equation": "[AsO(OH)₃] + 2 H⁺ + 2 e⁻ ⇌ [As(OH)₃] + H₂O", "known_error": "Against 76 potentials that were measured, or follow from measured constants, ωB97M-V's values with no outer waters were 0.47 V off on average (83% of their mean size), with a mean error of +0.43. The other methods' average misses were: PBE0-D3(BJ) 0.36, r²SCAN-D4 0.27, LC-ωPBE-D3(BJ) 0.44, CCSD(T) 0.29 (on 12). Between like-charged cases that differ only in the ion or the ligand, the 104 changes were off by 29% of their measured mean size, and 99% of the 83 of 0.2 V or more had the right sign. Within one oxidation state, the 46 changes were off by 18% of their measured mean size, and 100% of the 35 of 0.2 V or more had the right sign. The check of ωB97M-V, whose marks were 0.3 V, 50% and 85%, was missed. For the 4 with this case's charges, the mean error was +0.25. For the 4 with this ion, the mean error was −0.11. For the 47 with only water's ligands, the mean error was +0.43, with a standard deviation of 0.37.", "standard potential against the hydrogen electrode, in V": {"ωB97M-V": 0.65, "PBE0-D3(BJ)": 0.62, "r²SCAN-D4": 0.55, "LC-ωPBE-D3(BJ)": 0.57, "CCSD(T)": 0.67}, "agreement": "The 5 methods agree in sign, and span 0.12, or 18% of ωB97M-V's value. They share the structures and the model of the water, whose errors aren't in that spread.", "in_another_continuum": {"ωB97M-V in C-PCM": 0.69}}], "change_per_unit_of_pH_V": -0.059, "free_energy's_parts_kJ_per_mol, with H₂ as the reductant": {"ωB97M-V energy in a vacuum": -171.1, "ωB97M-V SMD solvation": 23.2, "B3LYP-D4 nuclear motion, with spin and symmetry": 22.4, "total with no outer waters": -125.5, "ωB97M-V change to the model with outer waters": 41.2, "total with 12 outer waters": -84.3}, "species": [{"species": "[AsO(OH)₃]", "spin": "singlet", "coordination_number": 4, "shape": "tetrahedral", "bonds_to_the_centre": [{"donor": "O", "B3LYP-D4_lengths_Å": [1.629], "ωB97M-V_bond_orders": [1.24]}, {"donor": "OH", "B3LYP-D4_lengths_Å": [1.749, 1.75, 1.75], "ωB97M-V_bond_orders": [0.77, 0.77, 0.77]}], "ωB97M-V_charges_e": {"As": 2.2, "OH, on average": -0.39, "O": -1.03}, "most_positive_proton": {"on": "O", "ωB97M-V_charge_e": 0.436, "B3LYP-D4_bond_length_Å": 0.976}, "ωB97M-V_levels_eV": {"highest filled": -11.363, "lowest empty": 0.461}, "ωB97M-V_dipole_D": 10.9, "ωB97M-V_SMD_solvation_energy_kJ_per_mol": -147.3, "CCSD_T1_diagnostic": 0.015, "B3LYP-D4_zero_point_energy_kJ_per_mol": 114.4, "symmetry_number": 3, "searched": {"relaxations by the learned potential": 264, "constitutions ranked by DFT": 10, "forms that DFT began to relax": 8}, "other_forms": [{"form": "[As(OH)₅]", "spin": "singlet", "shape": "trigonal bipyramidal", "donors": {"OH": 5}, "free_energy_above_it_with_no_outer_waters_kJ_per_mol": {"ωB97M-V": 17.1, "PBE0-D3(BJ)": 18.9, "r²SCAN-D4": 11.0, "LC-ωPBE-D3(BJ)": 19.2}}], "B3LYP-D4_harmonic_wavenumbers_cm⁻¹": "142 164 179 254 261 273 284 291 681 696 699 940 1015 1023 1077 3710 3716 3721", "B3LYP-D4_atoms_Å": "As 0.000 0.000 0.000; O 0.100 1.247 -1.224; O -1.398 0.104 0.829; O 1.386 0.185 1.053; O 0.155 -1.543 -0.810; H 0.967 1.240 -1.673; H 2.226 0.049 0.575; H 0.997 -1.606 -1.300", "forms_compared_with_outer_waters": {"about": "Each is from its own search, and as DFT left it. Their free energies are by ωB97M-V and the learned potential's vibrations, and are unsure by about 10 kJ/mol. ", "forms": [{"form": "[AsO(OH)₃]", "spin": "singlet", "shape": "tetrahedral", "donors": {"OH": 3, "O": 1}, "free_energy_kJ_per_mol": 0}, {"form": "[As(OH)₅]", "spin": "singlet", "shape": "trigonal bipyramidal", "donors": {"OH": 5}, "free_energy_kJ_per_mol": 32}]}, "its_clusters_with_outer_waters": [{"hydrogen_bonds_given_to_the_outer_waters": 3, "hydrogen_bonds_taken_from_them": 4, "ωB97M-V_charge_on_them_e": 0.11, "B3LYP-D4_bonds_to_the_centre_Å": {"O": [1.647], "OH": [1.73, 1.735, 1.736]}, "ωB97M-V_chemical_potential_less_that_with_no_outer_waters_kJ_per_mol": -12.7}, {"hydrogen_bonds_given_to_the_outer_waters": 3, "hydrogen_bonds_taken_from_them": 3, "ωB97M-V_charge_on_them_e": 0.18, "B3LYP-D4_bonds_to_the_centre_Å": {"O": [1.653], "OH": [1.729, 1.73, 1.734]}, "ωB97M-V_chemical_potential_less_that_with_no_outer_waters_kJ_per_mol": -20.0}], "the_first_cluster's_B3LYP-D4_atoms_Å": "As 0.000 0.000 0.000; O 0.355 1.295 -1.090; O -1.383 0.361 0.818; O 1.363 -0.203 1.055; O -0.186 -1.459 -0.921; H 1.323 1.399 -1.383; H 2.220 -0.224 0.524; H 0.724 -1.778 -1.285; O 3.509 -0.209 -0.512; H 4.410 -0.202 -0.157; H 3.402 0.615 -1.046; O 2.092 -2.182 -1.892; H 1.995 -1.888 -2.832; H 2.715 -1.548 -1.473; O 1.875 4.419 -1.456; H 0.895 4.377 -1.610; H 2.186 5.156 -2.002; O 1.870 1.368 -4.565; H 2.326 1.654 -5.371; H 1.802 0.378 -4.619; O -1.156 -1.019 -3.623; H -1.164 -0.040 -3.704; H -0.974 -1.173 -2.674; O 1.475 -1.301 -4.406; H 0.501 -1.286 -4.233; H 1.621 -1.902 -5.174; O -2.465 -1.679 2.310; H -3.018 -2.186 1.697; H -2.074 -0.962 1.755; O -0.836 4.221 -1.899; H -1.276 3.783 -1.132; H -0.881 3.554 -2.612; O -0.743 1.809 -3.564; H 0.103 1.793 -4.062; H -0.460 1.580 -2.652; O 2.697 1.895 -2.019; H 2.527 2.859 -1.855; H 2.516 1.745 -2.980; O 2.009 -2.955 -6.556; H 1.252 -3.061 -7.154; H 2.219 -3.859 -6.271; O -2.168 2.973 0.235; H -2.090 3.469 1.064; H -1.881 2.056 0.461"}, {"species": "[As(OH)₃]", "spin": "singlet", "coordination_number": 3, "shape": "trigonal pyramidal", "bonds_to_the_centre": [{"donor": "OH", "B3LYP-D4_lengths_Å": [1.812, 1.813, 1.828], "ωB97M-V_bond_orders": [0.8, 0.8, 0.78]}], "ωB97M-V_charges_e": {"As": 1.37, "OH, on average": -0.46}, "most_positive_proton": {"on": "O", "ωB97M-V_charge_e": 0.409, "B3LYP-D4_bond_length_Å": 0.972}, "ωB97M-V_levels_eV": {"highest filled": -9.867, "lowest empty": 1.275}, "ωB97M-V_dipole_D": 6.51, "ωB97M-V_SMD_solvation_energy_kJ_per_mol": -93.2, "CCSD_T1_diagnostic": 0.0151, "B3LYP-D4_zero_point_energy_kJ_per_mol": 103.4, "B3LYP-D4_symmetric_stretch_of_the_bonds_to_the_centre_cm⁻¹": 636, "symmetry_number": 3, "searched": {"relaxations by the learned potential": 264, "constitutions ranked by DFT": 7, "forms that DFT began to relax": 8}, "B3LYP-D4_harmonic_wavenumbers_cm⁻¹": "67i 130 201 276 293 312 562 590 636 961 969 1005 3760 3764 3767", "B3LYP-D4_atoms_Å": "As 0.000 0.000 0.000; O 0.569 -1.289 1.141; O -1.451 -1.024 -0.359; O -0.828 1.023 1.269; H 1.487 -1.106 1.404; H -1.930 -0.652 -1.117; H -0.550 1.948 1.160", "its_clusters_with_outer_waters": [{"hydrogen_bonds_given_to_the_outer_waters": 3, "hydrogen_bonds_taken_from_them": 4, "ωB97M-V_charge_on_them_e": 0.0, "B3LYP-D4_bonds_to_the_centre_Å": {"OH": [1.79, 1.818, 1.839]}, "ωB97M-V_chemical_potential_less_that_with_no_outer_waters_kJ_per_mol": 15.4}, {"hydrogen_bonds_given_to_the_outer_waters": 3, "hydrogen_bonds_taken_from_them": 3, "ωB97M-V_charge_on_them_e": 0.01, "B3LYP-D4_bonds_to_the_centre_Å": {"OH": [1.804, 1.807, 1.829]}, "ωB97M-V_chemical_potential_less_that_with_no_outer_waters_kJ_per_mol": 18.3}, {"hydrogen_bonds_given_to_the_outer_waters": 3, "hydrogen_bonds_taken_from_them": 4, "ωB97M-V_charge_on_them_e": -0.03, "B3LYP-D4_bonds_to_the_centre_Å": {"OH": [1.805, 1.807, 1.829]}, "ωB97M-V_chemical_potential_less_that_with_no_outer_waters_kJ_per_mol": 13.8}], "the_first_cluster's_B3LYP-D4_atoms_Å": "As 0.000 0.000 0.000; O -1.393 0.172 1.188; O -0.870 -0.988 -1.213; O -0.236 1.578 -0.873; H -1.010 0.358 2.093; H -1.788 -0.658 -1.466; H 0.100 2.321 -0.298; O 1.888 2.001 2.604; H 1.468 2.623 1.955; H 2.372 2.566 3.225; O -3.304 -0.218 -1.980; H -3.951 -0.507 -1.296; H -3.240 0.763 -1.888; O -1.789 4.239 2.050; H -2.406 3.504 1.800; H -1.718 4.194 3.015; O -5.749 1.052 1.556; H -5.565 0.223 1.047; H -5.917 0.758 2.464; O -4.991 -1.109 0.059; H -4.284 -1.564 0.598; H -5.638 -1.794 -0.167; O 0.546 3.538 0.813; H -0.282 3.842 1.266; H 0.969 4.342 0.428; O -2.756 2.458 -1.576; H -3.098 2.493 -0.653; H -1.820 2.185 -1.431; O -3.279 2.178 1.129; H -4.165 1.810 1.362; H -2.652 1.415 1.136; O -2.943 -2.111 1.473; H -2.476 -2.744 0.883; H -2.385 -1.300 1.421; O -0.302 0.724 3.592; H 0.512 1.221 3.315; H -0.841 1.370 4.073; O 1.814 5.728 -0.297; H 1.369 6.035 -1.103; H 1.812 6.501 0.289; O -1.397 -3.555 -0.359; H -1.884 -4.006 -1.065; H -1.153 -2.676 -0.737"}], "notes_on_the_results": {"doubts": ["[As(OH)₃]: In a cluster with outer waters: It has an imaginary wavenumber of 101i cm⁻¹, which was counted as real, so it may not be a minimum."]}, "run_times": ["a search by a learned potential (OrbMol-v2, with a cheap continuum), with single points by B3LYP-D4 in C-PCM water in PySCF, 3 runs (3 to 11 atoms): 18 to 92 s each on 8 vCPUs (AMD EPYC).", "relaxation of the likeliest forms by B3LYP-D4 in C-PCM water, in PySCF, 4 runs (3 to 11 atoms): 17 to 247 s each on 4 vCPUs (AMD EPYC).", "a search by a learned potential (OrbMol-v2, with a cheap continuum), with single points and forces by B3LYP-D4 in C-PCM water in PySCF, 2 runs (10 to 14 atoms): 76 to 115 s each on 8 vCPUs (AMD EPYC).", "relaxation of the likeliest forms by B3LYP-D4 in C-PCM water, in PySCF (14 atoms): 132 s on 8 vCPUs (Intel Xeon).", "vibrations by B3LYP-D4 in C-PCM water, in PySCF, 5 runs (2 to 11 atoms): 5 to 293 s each on 4 vCPUs (AMD EPYC).", "def2-TZVPD single points in PySCF, in four functionals in SMD water, and in ωB97M-V also in C-PCM and a vacuum, 10 runs (2 to 11 atoms): 5 to 220 s each on 4 vCPUs (AMD EPYC).", "a search for forms with more bound waters by a learned potential (OrbMol-v2, with a cheap continuum), with single points by B3LYP-D4 in C-PCM water in PySCF, 2 runs (10 to 14 atoms): 20 to 34 s each on 8 vCPUs (AMD EPYC).", "a search of outer waters by a learned potential (OrbMol-v2, with a cheap continuum), 7 runs (43 to 47 atoms): 624 to 933 s each on 32 vCPUs (AMD EPYC).", "relaxation with outer waters by B3LYP-D4 in C-PCM water, in PySCF, 7 runs (43 to 47 atoms): 388 to 751 s each on 16 vCPUs (AMD EPYC).", "def2-TZVPD single points in PySCF, in three functionals in SMD water, 7 runs (43 to 47 atoms): 483 to 870 s each on 16 vCPUs (AMD EPYC, Intel Xeon).", "vibrations with outer waters by B3LYP-D4 in C-PCM water, in PySCF, 5 runs (43 to 44 atoms): 1,483 to 1,891 s each on 32 vCPUs (AMD EPYC).", "relaxation by B3LYP-D4 in C-PCM water, in PySCF (2 atoms): 17 s on 4 vCPUs (AMD EPYC)."]}